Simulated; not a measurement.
{"formula": "KAu(SeO4)2", "space_group": "C2/m", "property": "relaxed structure and formation energy", "method": {"name": "r²SCAN", "program": "dft", "known_error": "On oxides and halides in our tests, it missed measured formation enthalpies by 0.07 eV per atom and volumes by 1% on average. Its competing phases and elements may have used any of our builds. Put on one zero, their energies agreed within 0.13 meV per atom in nine of ten, but about one magnetic run in fifty ended in another state."}, "notes": ["A learned potential took the relaxation's first steps, and DFT finished it. No distortion of lower symmetry was looked for, except any that an order of spins or orbitals brings, so the crystal may be unstable against one.", "The values with spin–orbit coupling rest on a further run, with no atom moved. All the others leave it out.", "The hull is built from a list of measured and predicted phases of these elements, in the same method. Most of those were relaxed by a learned potential and then loosely by DFT, which in a few left the potential's cell as it was.", "In our tests the cohesive energies of 22 transition metals missed by 0.4 eV per atom on average, and a compound carries its elements' errors in proportion.", "A label such as O1 counts that element's sites, in the structure's order.", "The formation energy is relative to bcc K, fcc Au, trigonal Se and O₂ molecules.", "In our tests on compounds of Rh, Ir, Pd, Pt or Au with oxygen or a halogen, the gap in r²SCAN was typically 30 to 50% narrower than HSE06's, which may itself be too wide."], "structure": {"cell": {"a": 10.766, "b": 5.249, "c": 7.172, "beta": 117.15}, "sites": [["K", "2a", 0, 0, 0], ["Au", "2d", 0, 0.5, 0.5], ["Se", "4i", 0.2009, 0, 0.6613], ["O", "4i", 0.1717, 0, 0.4201], ["O", "4i", 0.3601, 0, 0.8408], ["O", "8j", 0.1194, 0.2485, 0.7164]], "relaxed_in": "r²SCAN", "before_relaxation": {"source": "a calculated one, made by putting other elements into a structure from the Materials Project or the Crystallography Open Database and relaxing it with the learned potential PET-OMat", "space_group": "C2/m", "cell": {"a": 11.352, "b": 5.343, "c": 7.545, "beta": 119.71}, "sites": [["K", "2a", 0, 0, 0], ["Au", "2d", 0, 0.5, 0.5], ["Se", "4i", 0.199, 0, 0.6572], ["O", "4i", 0.1662, 0, 0.4202], ["O", "4i", 0.3571, 0, 0.8401], ["O", "8j", 0.1222, 0.2502, 0.7116]]}}, "values": {"formation_energy_eV_per_atom": -0.784, "energy_above_hull_meV_per_atom": 0, "cohesive_energy_eV_per_atom": 3.46, "band_gap_eV": 1.87, "gap_is_direct": true, "least_direct_gap_eV": 1.87, "density_g_per_cm3": 4.81, "volume_Å3_per_atom": 15.03, "magnetic_order": "none", "formation_energy_with_spin_orbit_eV_per_atom": -0.79, "band_gap_with_spin_orbit_eV": 1.92, "least_direct_gap_with_spin_orbit_eV": 1.92, "dimensions_of_bonding": 3, "is_polar": false, "nearest_neighbours_Å": {"Se–O": 1.61, "Au–O": 2.0, "K–O": 2.72}, "neighbours": {"K": "10 O (2 at 2.72, 4 at 2.98 and 4 at 3.14 Å)", "Au": "4 O at 2.00 Å [AuO₄ square, angles 83 to 97°]", "Se": "4 O (2 at 1.61 and 2 at 1.72 Å) [SeO₄ tetrahedron, angles 99 to 118°]", "O1": "1 Se at 1.61 Å and 1 K at 2.72 Å", "O2": "1 Se at 1.61 Å and 2 K at 2.98 Å", "O3": "1 Se at 1.72 Å, 1 Au at 2.00 Å (Se–O–Au 123°) and 1 K at 3.14 Å"}, "lowest_mixture_of_other_formulas": [{"formula": "K2Se2O7", "space_group": "C2/c", "share_of_atoms": 0.458, "formation_energy_eV_per_atom": -1.212, "structure_is_from": "the Materials Project"}, {"formula": "Au2(Se2O5)(SeO3)2", "space_group": "C2/c", "share_of_atoms": 0.354, "formation_energy_eV_per_atom": -0.575, "structure_is_from": "the Materials Project"}, {"formula": "Au2O3", "space_group": "Fdd2", "share_of_atoms": 0.104, "formation_energy_eV_per_atom": -0.144, "structure_is_from": "the Materials Project"}, {"formula": "O2", "space_group": "C2/m", "share_of_atoms": 0.083, "formation_energy_eV_per_atom": -0.028, "structure_is_from": "the Materials Project"}], "energy_above_that_mixture_meV_per_atom": -7}, "notes_on_the_results": {"notes": ["Through its 4 O, Au shares corners with 4 Se. Through its 4 O, Se shares corners with 2 Au. That count leaves out K.", "Another structure of this formula, one built by analogy with a form of KAuS₂O₈, in space group C2/c, lies 2 meV per atom below the crystal, which counts as a tie, and its volume is about 2% larger.", "No moments survive from a start with parallel spins.", "The band gap is direct, at a point near k = (0.01, 0.5, 0.49). The valence bands are as high at the zone-boundary point k = (0.5, 0.5, 0), to within 0.01 eV. Here k is in the reciprocal axes of the conventional cell."]}, "run_times": {"relaxation_and_ground_state": ["The learned potential PET-MAD, first guess at the structure, which DFT may not use (12 atoms): 13 s on 4 vCPUs (Intel Xeon).", "r²SCAN single point, 3 runs (12 atoms): from 11 s (36 k-points) to 26 s (240 k-points) on 4 vCPUs (Intel Xeon), summing to 54 s.", "r²SCAN relaxation (12 atoms, 60 k-points, 8 steps): 27 s on 4 vCPUs (Intel Xeon).", "r²SCAN single point with band energies (12 atoms, 60 k-points, bands at 107 k-points): 10 s on 16 vCPUs (Intel Xeon).", "r²SCAN single point with band energies, 2 runs (12 atoms, 60 k-points): 16 s (bands at 30 k-points) and 18 s (bands at 40 k-points) on 4 vCPUs (Intel Xeon).", "r²SCAN+SOC single point with band energies (12 atoms, 36 k-points, bands at 10 k-points): 8 s on 16 vCPUs (Intel Xeon).", "Together these used 13 vCPU-minutes."]}}